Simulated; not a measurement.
{"formula": "La2FeSnO6", "space_group": "R-3", "property": "electric field gradients and quadrupole couplings", "method": {"name": "r²SCAN+U (U = 2.5 eV on Fe)", "program": "dft", "known_error": "In our tests on 74 crystals, none a known magnet or with a U, 83 quadrupole couplings lay typically 10% from the measured ones, but small ones can be far off, and in four salts with nearly degenerate d orbitals Fe's Mössbauer splittings were mostly 1.6 to 3 times too large."}, "notes": ["The gradients are for atoms at rest. Vzz is the tensor's principal value of largest size. A coupling is the size of eQVzz/h, for the isotope's tabulated quadrupole moment Q (Stone, IAEA, INDC(NDS)-0833, 2021).", "Spin–orbit coupling is left out, which can move the gradients at and beside Sn. In our tests it moved some heavy elements' by next to nothing, and Bi's in Bi₂Se₃ by over half.", "The gradients are those of the magnetic state, whose order, uneven filling of the orbitals or slight distortion can give a site a gradient or an asymmetry that the structure's symmetry forbids. Where it makes a site's atoms differ, the largest is given. An NQR line leaves out the hyperfine field of that order, which would split it.", "The remaining notes are on the crystal's structure and ground state.", "In our tests on oxides, the gap in r²SCAN with a U missed measured ones by 0.5 eV on average, and was about as often too wide as too narrow.", "r²SCAN+U can choose the wrong magnetic order, or give one to a crystal that really has none."], "caution": "The crystal's structure or ground state is in some doubt; see the notes after the results.", "structure": {"cell": {"a": 5.811, "c": 13.518}, "sites": [["La", "6c", 0, 0, 0.2489], ["Fe", "3a", 0, 0, 0], ["Sn", "3b", 0, 0, 0.5], ["O", "18f", 0.0113, 0.4146, 0.2514]], "relaxed_in": "r²SCAN+U (U = 2.5 eV on Fe)", "starting_structure": "a calculated one from the Alexandria database"}, "values": {"sites": {"La": {"Vzz_1e21_V_per_m2": 15.1, "asymmetry": 0.0, "Vzz_axis": "along c", "isotope": "139La", "quadrupole_coupling_size_MHz": 75.4, "highest_NQR_line_MHz": 16.2}, "Fe": {"Vzz_1e21_V_per_m2": -18.1, "asymmetry": 0.07}, "Sn": {"Vzz_1e21_V_per_m2": 2.03, "asymmetry": 0.03}, "O": {"Vzz_1e21_V_per_m2": 4.99, "asymmetry": 0.32, "isotope": "17O", "quadrupole_coupling_size_MHz": 3.09, "highest_NQR_line_MHz": 0.908}}}, "ground_state": {"method": "r²SCAN+U", "program": "dft", "energy_above_hull_meV_per_atom": 49, "magnetic_order": "antiferromagnetic"}, "notes_on_the_results": {"notes": ["The remaining notes are on the crystal's structure and ground state.", "The lowest calculated mixture of competing phases rests on the fitted energy of Fe, with which that metal's compounds are usually off by 0.1 eV for each of its atoms, and seldom by over 0.3. Alloys and other metal-rich compounds of Fe are left out in r²SCAN+U, and one of them might lower the mixture.", "The electrons with a U may settle in several states, and this is the lowest that a search found in this cell."]}, "run_times": {"this_property": ["r²SCAN+U single point with electric field gradients (20 atoms, 162 k-points, spin-polarised): 48 s on 16 vCPUs (AMD EPYC)."]}}